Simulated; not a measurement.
{"formula": "YB2", "space_group": "P6/mmm", "property": "lattice thermal conductivity", "of": {"temperature_K": 600}, "method": {"name": "the phonons' Boltzmann equation with three-phonon, four-phonon and isotope scattering but none by electrons, and wave-like tunnelling between branches, on forces from r²SCAN", "program": "The DFT code, phono3py 4.13 and FourPhonon 1.3, with our own scripts for the force constants", "known_error": "In our test on six metals, against the lattice's part in published calculations that have the electrons' scattering, three came within 15% and three were about 2 to 4 times too high, and four carbides and nitrides that we checked for their high values were 4 to 9 times too high."}, "notes": ["The conductivity is a mean over directions, for the perfect lattice as it is at 0 K, whether or not that survives to this temperature.", "The force constants were fitted to the forces in 78 randomly displaced supercells, without the long-range forces of Born charges, which need a gap.", "In r²SCAN the crystal has no gap, or one of under 0.1 eV. Heat that electrons carry, which is most of a good metal's, is left out, and so is their scattering of phonons. In our test, InAs, InSb and black phosphorus, whose calculated gaps are under 0.1 eV, came within 13% of their measured conductivities. Cu, TiC and θ-TaN came within 15% of the lattice's part in published calculations that have that scattering, but W was 4 times as high. Al was about 2 to 3.5 times as high as published even without it.", "The strongest bonds set the cubic forces' share, which says little of a loosely held atom.", "The carriers' medians are weighted by the heat that each mode carries, and that of the free path needn't be the product of the other two. These medians follow whichever modes still carry the heat, so more scattering can raise them.", "Branches are counted from the lowest at each wavevector.", "The phonons' mesh has 6,137 wavevectors, and a listed mode's share of the heat is that of all its equivalent wavevectors together. The modes nearest Γ also stand for the longer waves that the mesh misses, so their shares, and those of the lowest frequencies, depend on the mesh.", "Tunnelling between branches is in the conductivity, and is left out of the shares of the heat and of the medians. Tunnelling isn't calculated again for any figure in grains, with one isotope or without four-phonon scattering.", "The grains' walls are taken to scatter every phonon.", "The heat capacity and the diffusivity too are the vibrations' alone.", "The supercells' electrons are smeared by 0.2 eV, which weakens any anomaly that comes from the Fermi surface.", "Wavevectors q are in the reciprocal axes of the conventional cell."], "caution": "Some of these results are doubtful; see the notes after them.", "values": {"conductivity_W_per_m_K": 19, "conductivity_by_axis_W_per_m_K": {"a": 16, "b": 16, "c": 24}, "isotopically_pure_conductivity_W_per_m_K": 19, "conductivity_in_100_nm_grains_W_per_m_K": 12, "lattice_thermal_diffusivity_mm2_per_s": 5.9, "isochoric_heat_capacity_MJ_per_m3_K": 3.12, "heat_carriers": {"median_free_path_nm": 49, "median_speed_km_per_s": 4.3, "median_lifetime_ps": 11, "percent_of_heat_capacity_that_carries_half_the_heat": 1.7}, "frequency_below_which_heat_is_carried_cm-1": {"50%": 142, "90%": 406}, "percent_of_heat_by_frequency_cm-1": {"0 to 50": 6, "50 to 100": 23, "100 to 150": 26, "150 to 200": 27, "200 to 250": 6, "250 to 300": 0, "300 to 350": 0, "350 to 400": 2, "400 to 450": 6, "450 to 500": 4, "over 500": 2}, "percent_of_heat_by_branch": {"1": 22, "2": 22, "3": 43, "4": 3, "5": 4, "6": 3, "7 to 9": 1}, "modes_that_carry_the_most_heat": [{"branch": 3, "at": "q = (1/19, 0, 2/17)", "equivalent_wavevectors": 12, "frequency_cm-1": 98, "speed_km_per_s": 7.5, "lifetime_ps": 30, "percent_of_heat": 2.7}, {"branch": 3, "at": "q = (0, 0, 1/17)", "equivalent_wavevectors": 2, "frequency_cm-1": 42, "speed_km_per_s": 8.2, "lifetime_ps": 120, "percent_of_heat": 2.6}, {"branch": 3, "at": "q = (1/19, 0, 1/17)", "equivalent_wavevectors": 12, "frequency_cm-1": 68, "speed_km_per_s": 8.2, "lifetime_ps": 16, "percent_of_heat": 2.1}, {"branch": 3, "at": "q = (1/19, 0, 4/17)", "equivalent_wavevectors": 12, "frequency_cm-1": 156, "speed_km_per_s": 5.4, "lifetime_ps": 44, "percent_of_heat": 2.0}, {"branch": 3, "at": "q = (1/19, 0, 3/17)", "equivalent_wavevectors": 12, "frequency_cm-1": 128, "speed_km_per_s": 6.5, "lifetime_ps": 33, "percent_of_heat": 2.0}, {"branch": 3, "at": "q = (1/19, 0, 0)", "equivalent_wavevectors": 6, "frequency_cm-1": 52, "speed_km_per_s": 8.2, "lifetime_ps": 20, "percent_of_heat": 1.5}, {"branch": 3, "at": "q = (0, 0, 3/17)", "equivalent_wavevectors": 2, "frequency_cm-1": 119, "speed_km_per_s": 6.8, "lifetime_ps": 120, "percent_of_heat": 1.3}, {"branch": 1, "at": "q = (1/19, 0, 1/17)", "equivalent_wavevectors": 12, "frequency_cm-1": 42, "speed_km_per_s": 5.0, "lifetime_ps": 26, "percent_of_heat": 1.2}], "heat_capacity_weighted_anharmonic_linewidth_percent_of_frequency": 1.8, "cubic_forces_at_classical_thermal_displacements_percent_of_harmonic": 18, "four_phonon_percent_of_heat_carrying_phonons_scattering": 11, "tunnelling_percent_of_conductivity": 1}, "structure": {"cell": {"a": 3.299, "c": 3.866}, "sites": [["Y", "1a", 0, 0, 0], ["B", "2d", "1/3", "2/3", 0.5]], "relaxed_in": "r²SCAN", "starting_structure": "a measured one from the Crystallography Open Database"}, "ground_state": {"method": "r²SCAN", "program": "dft", "energy_above_hull_meV_per_atom": 0, "magnetic_order": "none"}, "notes_on_the_results": {"notes": ["Its phonons live so long that scattering by electrons, which is left out, may well dominate. So the conductivity may be several times too high, and fall too fast with temperature.", "The conductivity would be 17% higher without four-phonon scattering, and 9% lower in the relaxation-time approximation.", "Our own correction for the longest sound waves, which phono3py's mesh samples poorly, gives 5% of the conductivity.", "A separate calculation of its harmonic spectrum, by frozen waves, found no imaginary mode at its own wavevectors."]}, "run_times": {"this_property": ["Drawing of randomly displaced supercells: 1 s on 4 vCPUs (AMD EPYC).", "r²SCAN single point, 78 runs: from 4 s (21 atoms, 80 k-points) to 34 s (30 atoms, 120 k-points) on 16 vCPUs, summing to 13 min.", "r²SCAN single point, 4 runs (18 atoms): from 12 s (75 k-points) to 12 s (72 k-points) on 4 vCPUs (AMD EPYC), summing to 48 s.", "phono3py and FourPhonon, phonon Boltzmann transport with three-phonon scattering and randomly sampled four-phonon processes, after a fit of force constants to given forces (3 atoms, 6,137 three-phonon q-points): 7.0 min on 16 vCPUs (AMD EPYC).", "Together these used 5.4 vCPU-hours."]}}